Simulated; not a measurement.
{"formula": "C2H6NaO3PSe", "space_group": "P2_1/c", "property": "refractive index and optical absorption", "method": {"name": "r²SCAN+rVV10 by independent particles, moved to HSE06's gap, without excitons, local fields, phonons or spin–orbit coupling", "program": "dft", "known_error": "In our tests on 54 crystals with direct gaps over 1.2 eV, it missed the refractive index measured below the gap by 3% on average, while Abbe numbers were about a quarter too high, and absorption near the edge was often only half the measured."}, "notes": ["Local fields would lower the index and the absorption most for light polarised perpendicular to its layers. In our tests on four layered semiconductors, that index less the one within the layers was 0.2 to 0.6 too high, so a large birefringence may be half the real one, and a small one many times too small or of the wrong sign.", "The remaining notes are on the crystal's structure and ground state.", "The gap in r²SCAN+rVV10 is typically 20 to 30% too narrow, by our tests."], "structure": {"cell": {"a": 10.811, "b": 8.912, "c": 6.524, "beta": 93.95}, "sites": [["Na", "4e", 0.0266, 0.2203, 0.4136], ["H", "4e", 0.2503, 0.0953, 0.3486], ["H", "4e", 0.1741, 0.5777, 0.782], ["H", "4e", 0.3269, -0.0431, 0.2066], ["H", "4e", 0.3382, 0.1953, 0.6503], ["H", "4e", 0.452, 0.1688, 0.8613], ["H", "4e", 0.4874, 0.1211, 0.607], ["C", "4e", 0.2374, 0.4919, 0.7322], ["C", "4e", 0.4144, 0.126, 0.7139], ["P", "4e", 0.165, 0.5165, 0.3393], ["O", "4e", 0.1008, 0.6616, 0.3768], ["O", "4e", 0.1035, 0.0936, 0.6918], ["O", "4e", 0.1878, 0.0803, 0.0472], ["Se", "4e", 0.3542, 0.5798, 0.2484]], "relaxed_in": "r²SCAN+rVV10", "starting_structure": "a measured one from the Crystallography Open Database"}, "values": {"refractive_index_at_long_wavelengths": 1.67, "electronic_permittivity": 2.77, "refractive_index_at_589_nm": 1.69, "refractive_index_at_589_nm_by_polarisation": {"at 21° from c": 1.63, "along b": 1.69, "at 17° from a": 1.74}, "birefringence_at_long_wavelengths": 0.102, "birefringence_at_589_nm": 0.113, "abbe_number": 43, "onset_of_direct_absorption_at_1_per_μm_eV": 5.36, "onset_above_band_gap_eV": 0.2, "onset_of_direct_absorption_at_10_per_μm_eV": 6.62, "direct_absorption_at_589_nm_per_μm": 0, "efficiency_of_an_ideal_solar_cell_0.5_μm_thick_by_direct_absorption_percent": 0.0}, "ground_state": {"method": "r²SCAN+rVV10", "program": "dft", "energy_above_hull_meV_per_atom": 128, "magnetic_order": "none"}, "notes_on_the_results": {"notes": ["Every transition is moved up by 0.89 eV, which makes the least direct gap 5.16 eV, as in HSE06. That is also its band gap.", "The transition across r²SCAN+rVV10's least direct gap, at Γ, is forbidden or nearly so: its Kane energy 2|p|²/m is under 0.01 eV. The first transition at that point whose mean Kane energy is 1 eV or more lies 1.45 eV higher.", "Some polarisation reaches 1 per μm at 5.27 eV, and at 5.70 eV all of them do, a spread of 0.43 eV. The first polarisation lies at 15° from c and the last at 29° from a, 71° apart.", "Up to 12 eV, the mean ε₂, smoothed by 0.1 eV, has peaks of 2.9 at 7.7 eV, 3.1 at 9.0 eV and 2.9 at 10.2 eV.", "The onsets share the error of HSE06's gap. In our tests on crystals other than halides to which it gave 4 to 6 eV, HSE06 missed 14 measured band gaps by 0.4 eV on average, nearly always too narrow, and 28 edges of absorption by as much, either way.", "The remaining notes are on the crystal's structure and ground state.", "Its volume ends 8% smaller than in the measured structure from which it began. The calculation leaves out thermal and zero-point expansion."]}, "run_times": {"this_property": ["HSE06 single point with band energies (56 atoms, 12 k-points, bands at 6 k-points): 44 s on 16 vCPUs (AMD EPYC).", "r²SCAN+rVV10 single point with independent-particle optics (56 atoms, 36 k-points, 18-point k-mesh for the optics, 269 bands, k·p interpolation between the k-points): 26 s on 16 vCPUs (AMD EPYC).", "r²SCAN+rVV10 single point with independent-particle optics (56 atoms, 36 k-points, 1 k-point for the optics, 88 empty bands): 27 s on 16 vCPUs (AMD EPYC).", "Together these used 26 vCPU-minutes."]}}